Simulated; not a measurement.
{"formula": "YF3", "space_group": "Pnma", "property": "point defect", "of": {"defect": "O on F's site", "site": ["F", "4c", 0.4775, 0.25, 0.912]}, "method": {"name": "HSE06 supercell at one k-point, with the atoms relaxed from where r²SCAN left them after a search in PBEsol, and corrected for its size, with r²SCAN's changes of energy in a larger supercell of 192 atoms", "program": "VASP 6.6.1, with our DFT code for the band gap and the permittivities, and pydefect 0.10.1 for the correction", "known_error": "Only two deep acceptors' levels were checked, which were 0.06 and 0.13 eV deeper than measured; those tests had no larger supercell and no relaxation in the hybrid."}, "notes": ["Each charge's spin was chosen in PBEsol, at a k-point that splits degenerate levels, so a higher one may be the true one. Only the nearest neighbours are listed, so longer bonds may be left out. An element's sites are numbered in the order in which the structure lists them.", "The remaining notes are on the crystal's structure and ground state.", "The gap of a halide in r²SCAN is typically 25 to 35% too narrow, by our tests."], "caution": "Some of these results are doubtful; see the notes after them.", "values": {"host_band_gap_eV": 10.25, "stable_charges": [1, 0, -1], "transition_levels": [{"charges": "+1/0", "above_valence_band_eV": 1.91, "below_conduction_band_eV": 8.34}, {"charges": "0/-1", "above_valence_band_eV": 4.21, "below_conduction_band_eV": 6.03}], "capture_of_a_carrier": {"charge_before": 0, "captures": "electron", "zero_phonon_line_eV": 6.03, "relaxation_energy_eV": 2.11, "mean_phonon_energy_meV": 39, "huang_rhys_factor": 54.0, "classical_barrier_to_nonradiative_capture_eV": 1.82, "emission_peak_if_radiative_eV": 3.92, "emission_width_at_300_K_eV": 0.85}}, "structure": {"cell": {"a": 6.378, "b": 6.862, "c": 4.375}, "sites": [["Y", "4c", 0.1311, 0.25, 0.0621], ["F", "4c", 0.4775, 0.25, 0.912], ["F", "8d", 0.1653, 0.5632, 0.8798]], "relaxed_in": "r²SCAN", "starting_structure": "a measured one from the Crystallography Open Database"}, "ground_state": {"method": "r²SCAN", "program": "our DFT code", "energy_above_hull_meV_per_atom": 0, "magnetic_order": "none"}, "notes_on_the_results": {"notes": ["Charges from +1 to −1 were calculated, in a supercell of 96 atoms whose images lie 10.3 Å apart. There, at one mean-value k-point, away from Γ, VASP relaxed 54 defect structures with PBEsol, and then, with r²SCAN, the best at each charge that the defect held. A relaxation stops, often at its first step in the second functional, once it is predicted to gain under 4 meV more in the first or 8 meV in the second, and that gain is counted. One that runs out of steps may have up to 50 meV left. The size correction (after Kumagai and Oba) uses a static permittivity of 9.2 to 14.1 by axis. Each of two sites of F had its own search through the charges. The numbers here are for the site F1, on which the defect costs least in r²SCAN, to within 0.05 eV, at a charge of 0.", "VASP then relaxed the perfect cell and three of the defect's structures in HSE06, on the same lattice. The perfect cell's atoms moved by up to 0.02 Å, which gained 0.03 eV, and the defect's structures were given the same moves beforehand. The valence-band top is the perfect cell's highest level, moved by r²SCAN's step from its k-point to the true top. The gap of 10.25 eV is HSE06's by our DFT code on r²SCAN's structure, less the 0.01 eV by which relaxing narrowed it at the cell's k-point.", "With r²SCAN, VASP also relaxed the states that are stable or nearly so in a larger supercell, of 192 atoms whose images lie 13.7 Å apart, and corrected them likewise. That changed their energies by −0.06 eV at +1, +0.01 eV at 0 and −0.01 eV at −1. HSE06 wasn't run in that cell, and its energies at those charges are given the same changes.", "As the Fermi level rises through the gap, the defect's charge goes from +1 to 0, then −1. (+1/0) lies 1.91 eV above the valence-band top and 8.34 eV below the conduction-band bottom. (0/−1) lies 4.21 eV above the valence-band top and 6.03 eV below the conduction-band bottom.", "Counting from the valence-band top, the study from r²SCAN's energies, in HSE06's gap of 10.26 eV on r²SCAN's structure, has (+1/0) at 1.96 eV; (0/−1) at 4.18 eV.", "At a charge of −1, it has 3 Y at 2.12 to 2.23 Å and 6 F at 2.62 to 2.86 Å, where F had 3 Y at 2.29 to 2.52 Å and 6 F at 2.58 to 2.78 Å. At a charge of 0, with one unpaired electron and 90% of the atoms' spin on one O, it has 3 Y at 2.34 to 2.47 Å and 6 F at 2.57 to 2.76 Å, where F had 3 Y at 2.29 to 2.52 Å and 6 F at 2.58 to 2.78 Å. At a charge of +1, with two unpaired electrons and 82% of the atoms' spin on one O, it has 8 F at 2.27 to 2.74 Å and 2 Y at 2.35 to 2.38 Å, where F had 3 Y at 2.29 to 2.52 Å and 6 F at 2.58 to 2.78 Å, and lies 0.6 Å off the site.", "The defect's own relaxation in HSE06 gained 0.01 eV at +1, 0.01 eV at 0 and 0.01 eV at −1.", "At a charge of 0 the defect can capture an electron from the conduction-band bottom, which frees 6.03 eV. The atoms then move, by 4.3 amu^½ Å in mass-weighted distance, and give 2.11 eV to phonons, so the emission peaks at 3.92 eV. Of that relaxation, 0.58 eV is the correction for the cell's size, mostly for the ions' polarisation beyond it. The motion and its forces are only those within the cell. By the forces that set off that motion, the phonons' mean energy is 39 meV, and so the Huang–Rhys factor is 54. That makes the band 0.68 eV wide at half its height in the cold, and 0.85 eV at 300 K. The two states' parabolas cross 1.8 eV up, which is the classical barrier to capture without light. Any error in HSE06's gap passes into these energies. Stiff modes rule the phonons' mean energy, so the Huang–Rhys factor is a lower bound. In our one test, HSE06 put the emission of C in GaN 0.6 eV too low.", "The levels on the other site are only for information, and are from r²SCAN's energies in the first supercell, counted from HSE06's valence-band top. On F2 it costs 0.01 eV less in mid-gap, and has (+3/+2) at 0.10 eV; (+2/+1) at 1.11 eV; (+1/0) at 1.76 eV; (0/−1) at 4.13 eV.", "HSE06 often makes so wide a gap too narrow, by a few tenths of an eV or, in the widest, by over 2 eV, so levels may lie further from one edge or both than is given, and one just inside the true gap may be missed."]}, "run_times": {"this_property": ["Our DFT code, r²SCAN single point (16 atoms, 48 k-points): 14 s on 4 vCPUs (Intel Xeon).", "Our DFT code, HSE06 single point with band energies (16 atoms, 45 k-points, bands at 8 k-points): 62 s on 16 vCPUs (AMD EPYC).", "Our DFT code, r²SCAN single point with band energies (16 atoms, 108 k-points, bands at 4 k-points): 7 s on 4 vCPUs (AMD EPYC).", "Our DFT code, r²SCAN DFPT Γ-point phonons, permittivity and Born charges with their ground state (16 atoms, 48 k-points, further k-points of its own for the field's response): 24 s on 16 vCPUs (AMD EPYC).", "pydefect, finite-size charge corrections, 58 runs: 1 to 6 s each on 4 vCPUs, summing to 2.4 min.", "Its runs, timed or not, include those on the perfect crystal, and the semilocal search for the defect's structures."]}}